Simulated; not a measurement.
{"formula": "Mn2P3O10", "space_group": "P-1", "property": "electric field gradients and quadrupole couplings", "method": {"name": "r²SCAN+U (U = 1.7 eV on Mn)", "program": "dft", "known_error": "In our tests on 74 crystals, none a known magnet or with a U, 83 quadrupole couplings lay typically 10% from the measured ones, but small ones can be far off, and in four salts with nearly degenerate d orbitals Fe's Mössbauer splittings were mostly 1.6 to 3 times too large."}, "notes": ["The gradients are for atoms at rest. Vzz is the tensor's principal value of largest size. A coupling is the size of eQVzz/h, for the isotope's tabulated quadrupole moment Q (Stone, IAEA, INDC(NDS)-0833, 2021). A site's number counts its element's sites in the structure's order.", "The gradients are those of the magnetic state, whose order, uneven filling of the orbitals or slight distortion can give a site a gradient or an asymmetry that the structure's symmetry forbids. Where it makes a site's atoms differ, the largest is given. An NQR line leaves out the hyperfine field of that order, which would split it.", "The remaining notes are on the crystal's structure and ground state.", "In our tests on oxides, the gap in r²SCAN with a U missed measured ones by 0.5 eV on average, and was about as often too wide as too narrow.", "r²SCAN+U can choose the wrong magnetic order, or give one to a crystal that really has none."], "caution": "Some of these results are doubtful; see the notes after them.", "values": {"sites": {"Mn1": {"Vzz_1e21_V_per_m2": 6.01, "asymmetry": 0.44, "Vzz_axis": "towards a neighbouring O", "isotope": "55Mn", "quadrupole_coupling_size_MHz": 48.0, "highest_NQR_line_MHz": 13.9}, "Mn2": {"Vzz_1e21_V_per_m2": 6.86, "asymmetry": 0.37, "Vzz_axis": "at 84° to its shortest bond (to O)", "isotope": "55Mn", "quadrupole_coupling_size_MHz": 54.7, "highest_NQR_line_MHz": 16.0}, "P1": {"Vzz_1e21_V_per_m2": 5.24, "asymmetry": 0.58}, "P2": {"Vzz_1e21_V_per_m2": -5.76, "asymmetry": 0.45}, "P3": {"Vzz_1e21_V_per_m2": 5.09, "asymmetry": 0.71}, "O1": {"Vzz_1e21_V_per_m2": 9.34, "asymmetry": 0.5, "isotope": "17O", "quadrupole_coupling_size_MHz": 5.78, "highest_NQR_line_MHz": 1.66}, "O2": {"Vzz_1e21_V_per_m2": 10.5, "asymmetry": 0.16, "isotope": "17O", "quadrupole_coupling_size_MHz": 6.52, "highest_NQR_line_MHz": 1.95}, "O3": {"Vzz_1e21_V_per_m2": 13.3, "asymmetry": 0.51, "isotope": "17O", "quadrupole_coupling_size_MHz": 8.23, "highest_NQR_line_MHz": 2.36}, "O4": {"Vzz_1e21_V_per_m2": 9.32, "asymmetry": 0.21, "isotope": "17O", "quadrupole_coupling_size_MHz": 5.77, "highest_NQR_line_MHz": 1.72}, "O5": {"Vzz_1e21_V_per_m2": -8.99, "asymmetry": 0.97, "isotope": "17O", "quadrupole_coupling_size_MHz": 5.56, "highest_NQR_line_MHz": 1.48}, "O6": {"Vzz_1e21_V_per_m2": -9.17, "asymmetry": 0.89, "isotope": "17O", "quadrupole_coupling_size_MHz": 5.68, "highest_NQR_line_MHz": 1.53}, "O7": {"Vzz_1e21_V_per_m2": 12.9, "asymmetry": 0.55, "isotope": "17O", "quadrupole_coupling_size_MHz": 7.99, "highest_NQR_line_MHz": 2.28}, "O8": {"Vzz_1e21_V_per_m2": 9.43, "asymmetry": 0.13, "isotope": "17O", "quadrupole_coupling_size_MHz": 5.84, "highest_NQR_line_MHz": 1.74}, "O9": {"Vzz_1e21_V_per_m2": 9.12, "asymmetry": 0.14, "isotope": "17O", "quadrupole_coupling_size_MHz": 5.64, "highest_NQR_line_MHz": 1.69}, "O10": {"Vzz_1e21_V_per_m2": 8.15, "asymmetry": 0.24, "isotope": "17O", "quadrupole_coupling_size_MHz": 5.05, "highest_NQR_line_MHz": 1.5}}}, "structure": {"cell": {"a": 7.788, "b": 8.437, "c": 8.474, "alpha": 62.84, "beta": 70.95, "gamma": 72.27}, "sites": [["Mn", "2i", 0.0164, 0.2117, 0.2359], ["Mn", "2i", 0.48, 0.7411, 0.7995], ["P", "2i", 0.1887, 0.1017, 0.5668], ["P", "2i", 0.2262, 0.1051, 0.8894], ["P", "2i", 0.2949, 0.4064, 0.9059], ["O", "2i", 0.0273, 0.1809, 0.4743], ["O", "2i", 0.0732, 0.1196, 0.0495], ["O", "2i", 0.1269, 0.1743, 0.7271], ["O", "2i", 0.1332, 0.5369, 0.8329], ["O", "2i", 0.207, 0.8917, 0.6629], ["O", "2i", 0.2466, 0.3024, 0.1183], ["O", "2i", 0.3501, 0.2515, 0.8278], ["O", "2i", 0.3505, 0.9268, 0.9138], ["O", "2i", 0.3687, 0.1576, 0.455], ["O", "2i", 0.4666, 0.4795, 0.8585]], "relaxed_in": "r²SCAN+U (U = 1.7 eV on Mn)", "starting_structure": "a calculated one from the Materials Project"}, "ground_state": {"method": "r²SCAN+U", "program": "dft", "energy_above_hull_meV_per_atom": 43, "magnetic_order": "ferromagnetic"}, "notes_on_the_results": {"notes": ["By Löwdin's projections, Mn1's d orbitals hold 4.95 electrons, and dxy + dx²−y² − (dxz + dyz)/2 − dz² is +0.35, with z along the axis of Vzz; Mn2's d orbitals hold 5.17 electrons, and dxy + dx²−y² − (dxz + dyz)/2 − dz² is +0.04, with z along the axis of Vzz. These counts move charge from anions to cations, so they compare only between sites with like neighbours, and to about 0.03 electron. A positive imbalance makes Vzz more positive, but uneven p orbitals, which aren't counted, often outweigh it.", "Where the asymmetry is near 1, Vzz's sign and axis say little.", "The remaining notes are on the crystal's structure and ground state.", "The crystal's relaxation began in space group C2/c with 30 atoms in the primitive cell, and didn't keep that symmetry.", "The electrons with a U may settle in several states, and this is the lowest that a search found in this cell."]}, "run_times": {"this_property": ["r²SCAN+U single point with electric field gradients (60 atoms, 120 k-points, spin-polarised): 13 min on 32 vCPUs (Intel Xeon).", "r²SCAN+U single point (60 atoms, 120 k-points, spin-polarised): 13 min on 32 vCPUs (Intel Xeon).", "Together these used 14 vCPU-hours."]}}